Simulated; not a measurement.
{"formula": "BaCoSn3", "space_group": "I4mm", "property": "electric field gradients and quadrupole couplings", "method": {"name": "r²SCAN", "program": "dft", "known_error": "In our tests on 74 crystals, none a known magnet or with a U, 83 quadrupole couplings lay typically 10% from the measured ones, but small ones can be far off, and in four salts with nearly degenerate d orbitals Fe's Mössbauer splittings were mostly 1.6 to 3 times too large."}, "notes": ["The gradients are for atoms at rest. Vzz is the tensor's principal value of largest size. A coupling is the size of eQVzz/h, for the isotope's tabulated quadrupole moment Q (Stone, IAEA, INDC(NDS)-0833, 2021). A site's number counts its element's sites in the structure's order.", "Spin–orbit coupling is left out, which can move the gradients at and beside Sn. In our tests it moved some heavy elements' by next to nothing, and Bi's in Bi₂Se₃ by over half.", "The gradients are those of the magnetic state, whose order, uneven filling of the orbitals or slight distortion can give a site a gradient or an asymmetry that the structure's symmetry forbids. Where it makes a site's atoms differ, the largest is given. An NQR line leaves out the hyperfine field of that order, which would split it.", "The remaining notes are on the crystal's structure and ground state.", "r²SCAN puts the magnetic metals Cr, Fe and Co too low in energy beside many of their compounds, so one that has been made can seem unstable, most of all where that element is among its competing phases. r²SCAN puts grey tin, the reference for Sn, about 0.1 eV per atom too far below white tin, the metal (against the real difference in Mehl et al., arXiv:2010.07168). So a metal's formation energy can be about 0.1 eV too high for each Sn atom, as our fit to measured intermetallics also finds, with a wide scatter. That changes its energy above the hull only where elemental Sn is a competing phase."], "caution": "Some of these results are doubtful; see the notes after them.", "values": {"sites": {"Ba": {"Vzz_1e21_V_per_m2": 1.88, "asymmetry": 0.1, "isotope": "137Ba", "quadrupole_coupling_size_MHz": 10.7, "highest_NQR_line_MHz": 5.38}, "Co": {"Vzz_1e21_V_per_m2": -0.94, "asymmetry": 0.16, "Vzz_axis": "along c (towards a neighbouring Sn)", "isotope": "59Co", "quadrupole_coupling_size_MHz": 9.53, "highest_NQR_line_MHz": 2.04}, "Sn1": {"Vzz_1e21_V_per_m2": -11.1, "asymmetry": 0.01}, "Sn2": {"Vzz_1e21_V_per_m2": 25.0, "asymmetry": 0.33}}}, "structure": {"cell": {"a": 4.813, "c": 10.979}, "sites": [["Ba", "2a", 0, 0, 0], ["Co", "2a", 0, 0, 0.3383], ["Sn", "2a", 0, 0, 0.5657], ["Sn", "4b", 0, 0.5, 0.2518]], "relaxed_in": "r²SCAN", "starting_structure": "a calculated one from the Alexandria database"}, "ground_state": {"method": "r²SCAN", "program": "dft", "energy_above_hull_meV_per_atom": 85, "magnetic_order": "antiferromagnetic"}, "notes_on_the_results": {"notes": ["At Co, a coarser mesh of k-points changes the gradient by 5%.", "By Löwdin's projections, Co's d orbitals hold 8.03 electrons, and dxy + dx²−y² − (dxz + dyz)/2 − dz² is −0.06, with z along the axis of Vzz. These counts move charge from anions to cations, so they compare only between sites with like neighbours, and to about 0.03 electron. A positive imbalance makes Vzz more positive, but uneven p orbitals, which aren't counted, often outweigh it.", "At Ba, Sn1 and Sn2, a coarser mesh of k-points may change the gradient by up to a quarter, or by 0.04 × 10²¹ V/m² where it is small.", "The remaining notes are on the crystal's structure and ground state.", "Only some starts reach its moments, and DFT often gives such a metal moments that the real one lacks, so this one's may not be real."]}, "run_times": {"this_property": ["r²SCAN single point with electric field gradients, 2 runs (10 atoms, spin-polarised): 97 s (720 k-points) and 2.4 min (1,536 k-points) on 16 vCPUs (AMD EPYC).", "r²SCAN single point (10 atoms, 432 k-points, spin-polarised): 67 s on 16 vCPUs (AMD EPYC).", "Together these used 83 vCPU-minutes."]}}